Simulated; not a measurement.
{"formula": "SrGa2Br6", "space_group": "R3", "property": "relaxed structure and formation energy", "method": {"name": "r²SCAN+rVV10", "program": "dft", "known_error": "On layered crystals in our tests, it missed measured formation enthalpies by 0.08 eV per atom and volumes by 1.9% on average. Its competing phases and elements may have used any of our builds. Put on one zero, their energies agreed within 0.13 meV per atom in nine of ten, but about one magnetic run in fifty ended in another state."}, "notes": ["The hull is built from a list of measured and predicted phases of these elements, in the same method. Most of those were relaxed by a learned potential and then loosely by DFT, which in a few left the potential's cell as it was.", "A label such as Ga1 counts that element's sites, in the structure's order.", "Our list of phases has no other structure of this formula, so none was compared.", "The gap of a halide in r²SCAN+rVV10 is typically 25 to 35% too narrow, by our tests."], "structure": {"cell": {"a": 6.894, "c": 21.972}, "sites": [["Sr", "3a", 0, 0, 0], ["Ga", "3a", 0, 0, 0.2785], ["Ga", "3a", 0, 0, 0.387], ["Br", "9b", 0.0105, 0.3418, 0.0929], ["Br", "9b", 0.0126, 0.6732, 0.9061]], "relaxed_in": "r²SCAN+rVV10", "before_relaxation": {"source": "a calculated one from the Open Quantum Materials Database", "space_group": "R3", "cell": {"a": 7.367, "c": 24.372}, "sites": [["Sr", "3a", 0, 0, 0], ["Ga", "3a", 0, 0, 0.2836], ["Ga", "3a", 0, 0, 0.3826], ["Br", "9b", 0.0553, 0.339, 0.0862], ["Br", "9b", 0.0569, 0.7188, 0.9134]]}}, "values": {"formation_energy_eV_per_atom": -1.357, "energy_above_hull_meV_per_atom": 16, "cohesive_energy_eV_per_atom": 3.23, "band_gap_eV": 3.58, "gap_is_direct": false, "least_direct_gap_eV": 3.61, "density_g_per_cm3": 3.89, "volume_Å3_per_atom": 33.49, "magnetic_order": "none", "dimensions_of_bonding": 2, "is_polar": true, "nearest_neighbours_Å": {"Ga–Ga": 2.38, "Ga–Br": 2.39, "Sr–Br": 3.09}, "neighbours": {"Sr": "6 Br at 3.09 Å [SrBr₆ octahedron, angles 80 to 101°]", "Ga1": "1 Ga at 2.38 Å and 3 Br at 2.39 Å [GaBr₃, with angles of 108°]", "Ga2": "1 Ga at 2.38 Å and 3 Br at 2.39 Å [GaBr₃, with angles of 108°]", "Br1": "1 Ga at 2.39 Å and 1 Sr at 3.09 Å", "Br2": "1 Ga at 2.39 Å and 1 Sr at 3.09 Å"}, "lowest_mixture_of_other_formulas": [{"formula": "SrGa2Br8", "space_group": "P2/c", "share_of_atoms": 0.815, "formation_energy_eV_per_atom": -1.354, "structure_is_by_analogy": true}, {"formula": "SrBr2", "space_group": "P4/n", "share_of_atoms": 0.111, "formation_energy_eV_per_atom": -2.424, "structure_is_from": "the Materials Project"}, {"formula": "Ga", "share_of_atoms": 0.074}], "energy_above_that_mixture_meV_per_atom": 16}, "notes_on_the_results": {"notes": ["DFT reaches this structure both by itself and after a learned potential has taken the relaxation's first steps. No distortion of lower symmetry was looked for, except any that an order of spins or orbitals brings, so the crystal may be unstable against one.", "Through its 6 Br, Sr shares corners with 6 Ga. Through its 3 Br, each Ga shares corners with 3 Sr.", "The strongest bonds, judged by their lengths, form layers, and the shortest contact between those is Br–Br at 3.93 Å.", "The formation energy is relative to fcc Sr (ferromagnetic in r²SCAN+rVV10, unlike the real metal; the moments lower that metal by about 8 meV per Sr atom), α-Ga and solid Br₂.", "No moments survive from a start with parallel spins.", "The band gap is indirect, from a point near k = (0, 0.36, 1.25) to the zone-boundary point k = (0, 0, 1.5). The least direct gap lies at the zone-boundary point k = (0, 0, 1.5). Here k is in the reciprocal axes of the conventional cell."]}, "run_times": {"relaxation_and_ground_state": ["The learned potential PET-MAD, first guess at the structure, which DFT may not use (9 atoms): 21 s on 4 vCPUs (Intel Xeon).", "r²SCAN+rVV10 single point, 2 runs (9 atoms, spin-polarised): 6 s (25 k-points) and 17 s (32 k-points) on 4 vCPUs.", "r²SCAN+rVV10 relaxation, 3 runs (9 atoms): from 6 s (25 k-points, 2 steps) to 11 s (32 k-points, 7 steps) on 4 vCPUs (AMD EPYC), summing to 26 s.", "r²SCAN+rVV10 relaxation (9 atoms, 196 k-points, 2 steps): 8 s on 16 vCPUs (AMD EPYC).", "r²SCAN+rVV10 single point with band energies, 2 runs (9 atoms, 50 k-points): 11 s (bands at 19 k-points) and 12 s (bands at 51 k-points) on 4 vCPUs.", "Together these used 8.3 vCPU-minutes."]}}